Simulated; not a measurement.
{"formula": "Ca2MgIr3", "space_group": "P6_3/mmc", "property": "plasma frequency and Fermi velocity", "method": {"name": "r²SCAN", "program": "The DFT code and BoltzTraP2 26.3.1", "known_error": "In our tests on 28 metals, its plasma frequencies missed the measured ones by 13% in the median and were mostly too high, most of all in the magnets Fe and FeSn, at 1.7 and 2.6 times the measured."}, "notes": ["BoltzTraP2 interpolated the bands from 95 irreducible k-points. The sums over the Fermi surface are at 300 K, without spin–orbit coupling. The plasma frequency is Drude's, unscreened. All electrons are taken to have one mean free path λ, which isn't calculated. Correlations that make electrons heavier are left out.", "These are the figures of the magnetic order that is given, and can change much with that order."], "caution": "The crystal's structure or ground state is in some doubt; see the notes after the results.", "structure": {"cell": {"a": 5.468, "c": 8.57}, "sites": [["Ca", "4f", "1/3", "2/3", 0.0717], ["Mg", "2a", 0, 0, 0], ["Ir", "6h", 0.8277, 0.6554, 0.25]], "relaxed_in": "r²SCAN", "starting_structure": "a calculated one from the Open Quantum Materials Database"}, "values": {"plasma_frequency_eV": 3.07, "rms_fermi_velocity_1e5_m_per_s": 2.64, "resistivity_times_mean_free_path_1e-16_ohm_m2": 16.2, "lowest_plasma_frequency_eV": 1.57, "highest_plasma_frequency_eV": 3.59, "resistivity_times_mean_free_path_along_best_axis_1e-16_ohm_m2": 12.0, "resistivity_times_mean_free_path_along_worst_axis_1e-16_ohm_m2": 57.1, "spin_polarisation_of_current_percent": -5}, "ground_state": {"method": "r²SCAN", "program": "dft", "energy_above_hull_meV_per_atom": 29, "magnetic_order": "ferromagnetic", "kind_of_order_is_decided_in_this_method": false}, "notes_on_the_results": {"notes": ["The plasma frequency is 3.59 eV in the ab plane and 1.57 along c, with a root mean square of 3.07.", "The resistivity times λ is 12.0 × 10⁻¹⁶ Ω m² in the ab plane and 57.1 along c, with a harmonic mean of 16.2.", "The mean plasma frequency is 2.12 eV for the majority spin and 2.22 eV for the minority spin, which add in squares. In these sums the two spins have 0.24 and 0.71 states per eV and atom, with root-mean-square velocities of 3.60 and 2.22 × 10⁵ m/s. With one relaxation time, the current's spin polarisation is 5%, in favour of the minority spin.", "The remaining notes are on the crystal's structure and ground state.", "The magnetic order is undecided, since the lowest states are too close to rank with confidence. DFT often gives a metal weak moments that the real one lacks, so this one's may not be real.", "The moments vanish in a run with spin–orbit coupling, so the magnetic order that is given may exist only without it."]}, "run_times": {"this_property": ["r²SCAN single point with band energies, 3 runs (12 atoms, 486 k-points, spin-polarised): from 22 s (bands at 95 k-points) to 59 s (bands at 320 k-points) on 16 vCPUs (AMD EPYC), summing to 1.8 min.", "BoltzTraP2, band interpolation and Boltzmann transport, 2 runs (12 atoms, 25 bands): 7 s (48 irreducible k-points) and 12 s (95 irreducible k-points) on 4 vCPUs (AMD EPYC).", "Together these used 29 vCPU-minutes."]}}